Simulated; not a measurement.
{"property": "how strain changes a hop's barrier", "host": "polar Hf0.5Zr0.5O2 with its cations ordered", "formula": "HfZrO4", "defect": "an interstitial N", "symbol": "N_i", "method": "Plane-wave PAW DFT, in a supercell of 144 sites with one k-point away from Γ, Gaussian smearing of 0.01 eV and no symmetry, at 0 K and without vibrations, dispersion or spin–orbit coupling. The starts are the lowest form and the highest saddle of the lowest path for long-range travel that a search with elastic bands had found in r²SCAN, without strain and with an older build. r²SCAN relaxed the atoms to 0.005 eV/Å without strain, and to 0.01 at each strain of the series. The saddle, to twice those forces, came from a minimum-mode search that tested its curvature and order once but not its ends, and was mostly followed by relaxations across that mode and our own Newton steps along it. HSE06 and PBEsol each moved the atoms again, without strain. Each method has its own lattice and elastic constants, and its cutoff's middle is 570 eV in r²SCAN, 510 eV in HSE06 and 510 eV in PBEsol. Each relaxed cell was searched for lower electronic states. A strained one starts from the unstrained structure and magnetic order, so another form may come lower under strain. Dipoles come from the stress less the perfect supercell's, averaged over the defect's own symmetry. Charged formation energies have Kumagai and Oba's correction, with r²SCAN's static permittivity and its slope in the strain. Their dipoles take the band edge's own slope, in place of the program's estimated offset. A barrier is a plain difference of energies.", "known_error": "This kind missed its check against measurements. The main methods missed five measured migration volumes, all small, by 93% of their mean size on average. Only one was in a host with a gap, germanium, where r²SCAN has the right sign but over twice the size. No saddle's anisotropy was checked. A migration volume can depend on the supercell's size, mostly in oxides and Ge. In r²SCAN a larger supercell changed 13 of 77 migration volumes by over 10% and 0.5 Å³, with a median of 19% among those. Ten of them were among the 32 in oxides, and two among the five in Ge.", "definitions": "Strain and stress are positive in tension. The conventional cell's a lies along x and its b in the plane of x and y, and tensors are listed as xx, yy, zz, yz, xz and xy. The elastic dipole is minus the formation energy's slope in the strain, with the atoms' chemical potentials fixed. The relaxation volume is that energy's slope in the pressure, where 1 Å³ is 6.24 meV/GPa. It's the crystal's change of volume at a fixed number of sites. An atom's listed neighbours are only its nearest, and may leave out bonds that are over about a tenth longer. A charged defect's values depend on where its electrons go, and have the Fermi level tied to the valence band's top unless they name the conduction band. Where a strain splits either edge, dipoles and slopes take its mean. The barrier is the saddle's energy over the lowest form's, which needn't lie beside it, and leaves out the defect's formation. The migration dipole is the saddle's less the mean over the lowest form's orientations, and a positive migration volume means that pressure raises the barrier. Under biaxial strain the crystal is a film on the named plane with a free face, and under uniaxial stress a bar along the named direction with free sides, both by linear elasticity.", "notes": ["Another saddle on the path lay within 0.15 eV of this one, and could become the highest under strain.", "Another form lay within 0.15 eV of the lowest, and could fall below it under strain.", "Another path's top lay within 0.15 eV of this saddle, and could come lower under strain.", "This charge needn't be the stable one at a given Fermi level.", "Without strain, one such path runs only along one line, or any equivalent one, and the search found none as low that spreads further."], "host_crystal": {"space_group": "Pc", "a_b_c_Å": {"r²SCAN": [5.265, 5.051, 5.078], "HSE06": [5.256, 5.046, 5.072], "PBEsol": [5.242, 5.034, 5.056]}, "β_in_r²SCAN_degrees": 90.2, "volume_per_atom_Å3": {"r²SCAN": 11.25, "HSE06": 11.21, "PBEsol": 11.12}, "bulk_modulus_GPa": {"r²SCAN": 214, "HSE06": 215, "PBEsol": 215}, "elastic_constants_in_r²SCAN_GPa": {"C11": 374, "C12": 143, "C13": 108, "C15": -1, "C22": 404, "C23": 130, "C25": 3, "C33": 395, "C35": 2, "C44": 92, "C46": -2, "C55": 89, "C66": 130}, "band_gap_eV": {"r²SCAN": 4.47, "HSE06": 5.63, "PBEsol": 3.93}, "gap_under_pressure_meV_per_GPa": {"r²SCAN": 13.0, "HSE06": 10.9, "PBEsol": 14.0}}, "lowest_form": {"charge": 3, "net_spin_μB": 0, "structure_in_r²SCAN": {"point_group_within_0.1_Å": "1", "in_words": "One N lies between the sites, with 3 O at 1.42 to 1.43 Å and 1 Hf at 2.27 Å. The host's other largest moves are Hf by 0.51 Å, O by 0.46 Å and O by 0.42 Å.", "nearest_atoms_Å": ["N 0.00 0.00 0.00", "O -0.26 -0.62 1.25", "O -1.21 -0.15 -0.73", "O 0.95 -0.85 -0.64", "Hf 1.96 1.13 -0.10", "Hf -0.82 -2.22 -0.22"]}, "Bader_charges_and_volumes_in_r²SCAN": "N +0.33 e and 5.7 Å³; the perfect host's Hf +2.73 e and 9.8 Å³; the perfect host's O -1.36 e and 12.0 Å³; the perfect host's Zr +2.70 e and 9.9 Å³", "elastic_dipole_eV": {"r²SCAN": [14.7, 14.9, 10.0, 4.5, -2.4, 1.2], "HSE06": [15.3, 15.0, 10.4, 4.5, -2.6, 1.0], "PBEsol": [13.8, 13.6, 9.2, 4.3, -2.4, 0.8]}, "relaxation_volume_Å3": {"r²SCAN": 9.8, "HSE06": 10.1, "PBEsol": 9.0}, "relaxation_volume_with_the_Fermi_level_at_the_conduction_band_Å3": {"r²SCAN": 16.1, "HSE06": 15.4, "PBEsol": 15.7}}, "saddle": {"charge": 3, "net_spin_μB": 0, "structure_in_r²SCAN": {"point_group_within_0.1_Å": "1", "in_words": "One N lies between the sites, with 2 O at 1.31 Å and 1 Zr at 2.28 Å. The host's other largest moves are O by 0.68 Å, Zr by 0.54 Å, O by 0.45 Å and Hf by 0.31 Å.", "nearest_atoms_Å": ["N 0.00 0.00 0.00", "O 0.66 1.14 0.03", "O -0.91 0.03 -0.95", "Zr 0.45 -2.11 0.74", "Hf 0.65 0.54 -2.45"]}, "Bader_charges_and_volumes_in_r²SCAN": "N +0.37 e and 5.8 Å³", "elastic_dipole_eV": {"r²SCAN": [20.1, 7.1, 11.6, 6.0, -4.1, -8.0], "HSE06": [21.1, 7.6, 14.1, 5.9, -4.6, -8.0], "PBEsol": [19.5, 6.6, 10.8, 5.9, -4.1, -7.6]}, "relaxation_volume_Å3": {"r²SCAN": 10.0, "HSE06": 11.2, "PBEsol": 9.3}, "relaxation_volume_with_the_Fermi_level_at_the_conduction_band_Å3": {"r²SCAN": 16.3, "HSE06": 16.4, "PBEsol": 16.0}}, "hop": {"largest_moves_between_its_ends": "N by (0.2, 1.6, -0.3) Å", "barrier_eV": {"r²SCAN": 0.94, "HSE06": 1.23, "PBEsol": 0.87}, "migration_dipole_eV": {"r²SCAN": [5.4, -7.8, 1.7, 6.0, -1.7, -8.0], "HSE06": [5.8, -7.4, 3.7, 5.9, -2.1, -8.0], "PBEsol": [5.7, -7.0, 1.6, 5.9, -1.7, -7.6]}, "migration_volume_Å3": {"r²SCAN": 0.2, "HSE06": 1.1, "PBEsol": 0.3}, "slopes_of_the_barrier": {"meV_per_%_of_biaxial_strain": {"(0 0 1)": {"r²SCAN": 34, "HSE06": 37, "PBEsol": 24}}, "meV_per_%_of_strain_under_uniaxial_stress": {"[1 0 0]": {"r²SCAN": -74, "HSE06": -73, "PBEsol": -76}}}, "classical_rates_with_an_assumed_prefactor_of_1e13_per_s": {"at_400_°C": {"log10_of_hops_per_s": {"r²SCAN": 5.9, "HSE06": 3.8, "PBEsol": 6.5}, "factor_at_1_GPa_of_pressure": {"r²SCAN": 0.98, "HSE06": 0.89, "PBEsol": 0.97}, "range_of_the_methods_in_decades": 2.7}}}, "agreement_of_the_methods": "Each of the defect's volumes and slopes has 3 methods. Of the 7 that aren't close to zero, they agree on every sign, and their range is a median 11% of the largest size.", "series_in_r²SCAN": {"hydrostatic_pressure": {"volume_change_%": [-1.5, 0.0, 1.5], "pressure_GPa": [3.35, 0.0, -3.07], "lowest_form": {"mean_distance_from_N_to_its_3_nearest_O_Å": [1.422, 1.423, 1.424]}, "saddle": {"mean_distance_from_N_to_its_2_nearest_O_Å": [1.307, 1.313, 1.317]}, "barrier_eV": [0.949, 0.943, 0.941]}, "biaxial_strain_on_(0 0 1)": {"strain_%": [-2.0, -1.0, 0.0, 1.0, 2.0], "stress_GPa": [-10.07, -4.84, 0.0, 4.34, 8.03], "volume_change_per_unit_strain": 1.4, "lowest_form": {"mean_distance_from_N_to_its_3_nearest_O_Å": [1.42, 1.422, 1.423, 1.424, 1.424]}, "saddle": {"mean_distance_from_N_to_its_2_nearest_O_Å": [1.319, 1.316, 1.313, 1.311, 1.308]}, "barrier_eV": [0.899, 0.915, 0.943, 0.985, 1.044]}, "uniaxial_stress_along_[1 0 0]": {"strain_%": [-1.0, 0.0, 1.0], "stress_GPa": [-3.23, 0.0, 3.01], "volume_change_per_unit_strain": 0.53, "lowest_form": {"mean_distance_from_N_to_its_3_nearest_O_Å": [1.422, 1.423, 1.424]}, "saddle": {"mean_distance_from_N_to_its_2_nearest_O_Å": [1.315, 1.313, 1.312]}, "barrier_eV": [1.018, 0.943, 0.872]}}, "run_times": ["r²SCAN relaxation and search for lower states of the perfect supercell, in the DFT code (144 atoms): 185 s on 8 vCPUs (AMD EPYC).", "r²SCAN relaxation and search for lower states, in the DFT code (145 atoms): 398 s on 8 vCPUs (AMD EPYC).", "r²SCAN relaxations and searches for lower states under strain of the perfect supercell, in the DFT code, 3 runs (144 atoms): 378 to 863 s each on 8 vCPUs (AMD EPYC).", "r²SCAN relaxations and searches for lower states under strain, in the DFT code (145 atoms): 2,975 s on 8 vCPUs (AMD EPYC).", "r²SCAN saddle search and search for lower states, in the DFT code (145 atoms): 1,669 s on 8 vCPUs (AMD EPYC).", "r²SCAN saddle searches and searches for lower states under strain, in the DFT code (145 atoms): 7,036 s on 8 vCPUs (AMD EPYC).", "HSE06 relaxation and search for lower states of the perfect supercell, in the DFT code (144 atoms): 38 s on one H100.", "HSE06 relaxation and search for lower states, in the DFT code (145 atoms): 44 s on one H200.", "HSE06 saddle search and search for lower states, in the DFT code (145 atoms): 102 s on one H200.", "PBEsol relaxation and search for lower states of the perfect supercell, in the DFT code (144 atoms): 92 s on 8 vCPUs (AMD EPYC).", "PBEsol relaxation and search for lower states, in the DFT code (145 atoms): 223 s on 8 vCPUs (Intel Xeon).", "PBEsol saddle search and search for lower states, in the DFT code (145 atoms): 310 s on 8 vCPUs (Intel Xeon)."]}